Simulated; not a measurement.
{"formula": "BaSrNp2O6", "space_group": "Cmmm", "property": "band gap", "method": {"name": "HSE06, without phonons or spin–orbit coupling", "program": "dft", "known_error": "We have no test on such magnets, and in our tests on four magnetic dioxides of actinides HSE06 missed the measured gap by 0.3 eV on average."}, "notes": ["Whether the gap is direct is judged in the zone of the magnetic cell, which is twice as large as the crystal's primitive cell and folds its bands.", "Spin–orbit coupling, which is left out, splits a partly filled f shell, and may change this gap markedly.", "The remaining notes are on the crystal's structure and ground state.", "A partly filled 5f shell has several states in r²SCAN, and a calculation can end in one that is up to 0.1 eV per atom above the lowest, with another gap and another ranking of the magnetic orders.", "The ground state's moments on neptunium are the spins alone, without the orbital moments that spin–orbit coupling brings. The real moments on neptunium, and their order, may be quite different, or they may vanish.", "r²SCAN puts the filled 5f levels of neptunium too high and the empty ones too low, so the real gap may be much wider than r²SCAN's, as it was by 1.5 to 2 eV in our tests of three dioxides.", "r²SCAN can choose the wrong magnetic order, or give one to a crystal that really has none."], "caution": "Some of these results are doubtful; see the notes after them.", "structure": {"cell": {"a": 8.621, "b": 8.673, "c": 4.452}, "sites": [["Ba", "2a", 0, 0, 0], ["Sr", "2b", 0.5, 0, 0], ["Np", "4f", 0.25, 0.25, 0.5], ["O", "4e", 0.25, 0.25, 0], ["O", "4h", 0.3193, 0, 0.5], ["O", "4j", 0, 0.1865, 0.5]], "relaxed_in": "r²SCAN", "starting_structure": "a calculated one, made by putting other elements into a structure from the Materials Project or the Crystallography Open Database and relaxing it with the learned potential PET-OMat"}, "values": {"band_gap_eV": 2.96, "gap_type": "indirect", "least_direct_gap_eV": 3.31, "band_gap_with_spin_orbit_eV": null}, "ground_state": {"method": "r²SCAN", "program": "dft", "energy_above_hull_meV_per_atom": 49, "band_gap_eV": 1.09, "band_gap_with_spin_orbit_eV": 0.89, "magnetic_order": "antiferromagnetic", "kind_of_order_is_decided_in_this_method": false}, "notes_on_the_results": {"notes": ["HSE06's state is the lower of two that were found with the d or f orbitals filled differently, by 26 meV per atom.", "HSE06 with spin–orbit coupling isn't set up here for magnets. The change that the coupling makes in r²SCAN would leave a gap of 2.75 eV, but what it does to this partly filled shell there needn't hold in HSE06.", "The remaining notes are on the crystal's structure and ground state.", "Its orders lie further apart than couplings of spins could put them, mostly by their fillings of the 5f orbitals, so the order is in doubt."]}, "run_times": {"this_property": ["HSE06 single point with band energies (20 atoms, 45 k-points, bands at 8 k-points, spin-polarised): 7.7 min on 16 vCPUs (AMD EPYC).", "HSE06 single point with band energies (20 atoms, 45 k-points, bands at 8 k-points, spin-polarised): 6.0 min on 32 vCPUs (Intel Xeon).", "PBEsol+U single point, 2 runs (20 atoms, 8 k-points, spin-polarised): 30 to 74 s each on 4 vCPUs (Intel Xeon).", "PBEsol+U search for the lowest filling of the orbitals (20 atoms, 8 k-points, spin-polarised, light settings): 2.2 min on 4 vCPUs (AMD EPYC).", "Together these used 5.5 vCPU-hours."]}}